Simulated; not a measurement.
{"formula": "Cs2NaSe2", "space_group": "C2/m", "property": "effective masses", "method": {"name": "r²SCAN+rVV10 without spin–orbit coupling or phonons, as the bare bands' conductivity masses, averaged over each edge's carriers at 300 K", "program": "The DFT code and BoltzTraP2 26.3.1", "known_error": "We have no test on bands as narrow as its holes', whose masses depend strongly on the functional, and whose real carriers often hop as small polarons, while in our tests the electrons' masses of 12 semiconductors were 8% off HSE06's."}, "notes": ["A carrier's mass is the harmonic mean over directions.", "The distance to the next band is the least at one k-point, among the states within 0.1 eV of the edge.", "Coordinates of k are in the reciprocal axes of the conventional cell.", "The remaining notes are on the crystal's structure and ground state.", "The gap in r²SCAN+rVV10 is typically 20 to 30% too narrow, by our tests."], "structure": {"cell": {"a": 13.638, "b": 4.964, "c": 11.815, "beta": 113.86}, "sites": [["Cs", "4i", -0.0035, 0, 0.1575], ["Cs", "4i", 0.184, 0, 0.5878], ["Na", "4i", 0.2753, 0, 0.1115], ["Se", "4i", 0.3273, 0, 0.8997], ["Se", "4i", 0.4962, 0, 0.6003]], "relaxed_in": "r²SCAN+rVV10", "starting_structure": "a calculated one from the Alexandria database"}, "values": {"electron_mass_mₑ": 0.99, "electron_masses_by_direction_mₑ": {"at 17° from c": 0.54, "along b": 1.1, "at 17° from the normal to the bc plane": 3.3}, "electron_density_of_states_mass_mₑ": 1.3, "effective_density_of_conduction_states_at_300_K_per_cm3": 3.7e+19, "conduction_bottom_at": "zone-boundary point k = (0, 0, 0.5)", "distance_to_the_next_conduction_band_eV": 0.76, "hole_mass_mₑ": 3.8, "hole_masses_by_direction_mₑ": {"at 4° from a": 1.6, "along b": 7.5, "at 4° from the normal to the ab plane": 23}, "hole_density_of_states_mass_mₑ": 4.2, "effective_density_of_valence_states_at_300_K_per_cm3": 2.1e+20, "valence_top_at": "zone-boundary point k = (0, 0, 0.5)", "distance_to_the_next_valence_band_eV": 0.15}, "ground_state": {"method": "r²SCAN+rVV10", "program": "dft", "energy_above_hull_meV_per_atom": 69, "magnetic_order": "none"}, "run_times": {"this_property": ["r²SCAN+rVV10 single point with band energies, 5 runs (10 atoms, 30 k-points): from 9 s (bands at 43 k-points) to 29 s (bands at 320 k-points) on 16 vCPUs (Intel Xeon), summing to 92 s.", "BoltzTraP2, band interpolation and Boltzmann transport (10 atoms, 4 bands, 475 irreducible k-points): 3 s on 4 vCPUs (Intel Xeon).", "Together these used 25 vCPU-minutes."]}}